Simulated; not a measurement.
{"molecule": "RhCl(PF3)", "what": "How chloro(trifluorophosphine)rhodium ionises, takes up an electron and breaks into ions, in the gas", "formula": "ClF3PRh", "ligands": {"PF3": "trifluorophosphine"}, "about": "Each species is calculated as one molecule in vacuum, in its lowest form found. Molecules are chosen to fill series, and some have never been made.", "series": ["The ions of MCl(PF3), in the gas", "The ions of Rh(PF3)X, in the gas", "The ions of RhCl(PF3)ₙ, in the gas", "Ions by the loss of Cl from MCl(PF3), in the gas", "Ions by the loss of X from Rh(PF3)X, in the gas", "Ions by the loss of Cl from RhCl(PF3)ₙ, in the gas", "Ions by the loss of PF3 from MCl(PF3), in the gas", "Ions by the loss of PF3 from Rh(PF3)X, in the gas"], "method": {"program": "PySCF 2.15.1, with density fitting. Our own code converges most of its orbitals, by direct minimisation, moves the atoms, and does some of its sums in a faster order.", "structures": "Relaxed in ωB97X-D3(BJ) and def2-TZVP (def2-SVP on C and H past 12 atoms), with core potentials beyond Kr, and with diffuse s and p functions for an anion. Differences of its forces gave the harmonic vibrations. Hirshfeld's charges and spins rest on spherical, spin-restricted Hartree–Fock atoms in their ground configurations, with fractional fillings.", "search": "A neutral's shapes, conformers and spins were searched with the learned potential OrbMol-v2, and then with DFT. Each ion was relaxed in its likely spins, first in def2-SVP, from the neutral's structure, from forms that the potential proposed and, with up to 8 atoms, from stretched and bent ones. It's the lowest form that any start reached, even if its bonds changed. Other isomers weren't searched for, and may lie lower.", "energies": "Differences of single points on those structures, with all electrons and scalar relativity (X2C), in x2c-TZVPPall with diffuse s, p and d functions (on H, x2c-TZVPall with a diffuse s). Each electronic state is the lowest found in ωB97X-D3(BJ), and the other methods start from it. Open shells are unrestricted, and so is a singlet where that was found to lower it. The main method is ωB97M-V, whose VV10 term is added after convergence, and B2GP-PLYP is a double hybrid. Each species has the spin that is lowest in ωB97M-V, unless all three other functionals put another lower. PBE0, and r²SCAN more so, tend to spread a hole or an extra electron too widely, which makes such ions too stable. An anion counts only if it holds its electron, in ωB97M-V and at its own structure, since the energy of one that doesn't depends on the basis.", "CCSD(T)": "On BHandHLYP's determinant of the same state, in x2c-QZVPPall with diffuse s to f functions (on H, x2c-TZVPPall with diffuse s and p). The empty orbitals are cut to the natural ones with fillings over about 10⁻⁴, and MP2 adds the rest. The valence is correlated, with the outer core of groups 1 to 12 and the filled d shell of groups 13 and 14. It isn't extrapolated to a complete basis.", "shared_terms": "Every method's value includes the same spin–orbit shift, from two-component X2C with Boettger's screening, in a split-valence basis, with 30% exact and 70% non-collinear Slater exchange, whose spin part is scaled where a transition metal's spin would otherwise change. In tests that scaling itself lowered a state by up to 0.14 eV (2% of an ionisation energy), and which states had it isn't recorded. The shift can also miss much of a degenerate level's lowering, which matters most in small radicals of heavy metals. Adiabatic values and thresholds are for 0 K, with the same unscaled zero-point energies. Vertical ones have none. An affinity is positive where the anion lies below the neutral.", "neutrals_whose_search_was_refined_in_PBE0-D3(BJ)_in_dft": ["RhCl(PF3)", "RhCl", "PF3"]}, "checks_against_measurements": ["On 24 measured vertical ionisation energies of transition metals' compounds (d⁰ and d¹⁰ halides and oxides, metallocenes and two carbonyls), ωB97M-V is off by a mean of 0.22 eV (2.3%), which passes the limit of 5% that was set beforehand, as do its trends. It had no case like this one, so this counts as unchecked.", "On 23 measured adiabatic ionisation energies of transition metals' compounds (small oxides, carbonyls, Cp compounds and three monofluorides), ωB97M-V is off by a mean of 0.22 eV (2.9%), which passes the limit of 5% that was set beforehand, as do its trends. It had no case like this one, so this counts as unchecked.", "On 36 measured adiabatic electron affinities of transition metals' compounds (mostly oxides and carbonyls, with only two halides), ωB97M-V is off by a mean of 0.20 eV (9.8%), which passes the limit of 12% that was set beforehand, as do its trends. It had no case like this one, so this counts as unchecked.", "On 14 measured vertical detachment energies (two thirds of them of metal halides' closed-shell anions), ωB97M-V is off by a mean of 0.13 eV (2.7%), but that is too few to judge. It gave no value for 1 more. Its mean signed error is -2.0%, and its largest is 0.22 eV. Its differences between related molecules are 17% off, and 5 of the 5 that are clearly not zero have the right sign. The other methods' mean errors are PBE0-D3(BJ) 11.1% on 14, r²SCAN-D4 15.0% on 14, B2GP-PLYP-D3(BJ) 5.4% on 14, CCSD(T) 1.2% on 14.", "On 16 measured thresholds of dissociative ionisation (of halomethanes, three hydrides and three carbonyls), ωB97M-V is off by a mean of 0.25 eV (2.1%), which passes the limit of 3% that was set beforehand, as do its trends. It had no case like this one, so this counts as unchecked.", "Vertical affinities and the other thresholds have no check of their own."], "check_of_the_search": "120 of these molecules, of up to 25 atoms, were drawn at random and calculated again from other starts, with twice the search. Of 63 main-group ones, 59 kept their ionisation energies and adiabatic affinity within 0.05 eV (about 0.5% of an ionisation energy), and in 1 a value changed by over 0.2 eV or only one search found the ion. Of 57 with a transition metal, 54 kept their ionisation energies and adiabatic affinity within 0.05 eV (about 0.5% of an ionisation energy), and in none a value changed by over 0.2 eV or only one search found the ion.", "check_in_a_second_code": "Psi4 1.11 repeated ωB97M-V's single points for 56 small molecules drawn at random, from its own first guess and with no search for the electronic state. Of 99 adiabatic ionisation energies and affinities, 88 agree within 0.02 eV (about 0.2% of an ionisation energy, or 1% of an affinity), and 9 differ by over 0.1 eV. In 8 of those Psi4's total energies are the higher, as they would be if it stopped in a higher state. The median difference is 0.3 meV. ", "doubts": ["Some of these results are doubtful; see the notes after them."], "ionisation": {"vertical_ionisation_energy": {"eV": {"ωB97M-V": 9.73, "PBE0-D3(BJ)": 9.61, "r²SCAN-D4": 9.54, "B2GP-PLYP-D3(BJ)": 9.77, "CCSD(T)": 9.8}, "agreement": "They agree on its sign, and span 0.26 eV (3% of ωB97M-V's).", "of_which_eV": {"spin–orbit": -0.08}}, "adiabatic_ionisation_energy": {"eV": {"ωB97M-V": 8.68, "PBE0-D3(BJ)": 8.7, "r²SCAN-D4": 8.65, "B2GP-PLYP-D3(BJ)": 8.72, "CCSD(T)": 8.7}, "agreement": "They agree on its sign, and span 0.07 eV (1% of ωB97M-V's).", "of_which_eV": {"zero-point": 0.03, "spin–orbit": -0.01}}, "the_ion's_relaxation_from_the_neutral's_structure_in_ωB97M-V_eV": -1.15, "the_orbital_that_is_emptied_in_ωB97M-V": {"percent_on": {"Cl 3p": 68, "Rh 4d": 26}, "rms_radius_Å": 1.7, "without_that_electron_it_is_a": "quartet"}}, "attachment": {"vertical_electron_affinity": {"eV": {"ωB97M-V": 2.69, "PBE0-D3(BJ)": 2.56, "r²SCAN-D4": 2.59, "B2GP-PLYP-D3(BJ)": 2.94, "CCSD(T)": 2.83}, "agreement": "They agree on its sign, and span 0.38 eV (14% of ωB97M-V's).", "of_which_eV": {"spin–orbit": 0.01}}, "adiabatic_electron_affinity": {"eV": {"ωB97M-V": 3.04, "PBE0-D3(BJ)": 2.92, "r²SCAN-D4": 2.98, "B2GP-PLYP-D3(BJ)": 3.29, "CCSD(T)": 3.17}, "agreement": "They agree on its sign, and span 0.37 eV (12% of ωB97M-V's).", "of_which_eV": {"zero-point": 0.02, "spin–orbit": 0.01}}, "anion's_vertical_detachment_energy": {"eV": {"ωB97M-V": 3.43, "PBE0-D3(BJ)": 3.28, "r²SCAN-D4": 3.27, "B2GP-PLYP-D3(BJ)": 3.65, "CCSD(T)": 3.55}, "agreement": "They agree on its sign, and span 0.38 eV (11% of ωB97M-V's).", "of_which_eV": {"spin–orbit": 0.01}}, "the_ion's_relaxation_from_the_neutral's_structure_in_ωB97M-V_eV": -0.34, "the_extra_electron's_orbital_in_the_relaxed_anion_in_ωB97M-V": {"percent_on": {"Rh 4d": 56, "Rh 5s": 32, "Cl 3p": 4}, "rms_radius_Å": 1.6, "without_that_electron_it_is_a": "triplet"}}, "breaking": {"a_threshold_is": "The least energy that an electron has to bring, for two parts at rest in their lowest forms. An ion can appear later than that, since no barrier or rate of breaking is calculated, and attachment happens only at the molecule's resonances, which aren't calculated either. A negative threshold means that the step gives out energy. To break a bond into neutrals or an ion pair, an electron usually has to excite the molecule first, which can take several eV more than the energy given. Only the breaks that are listed were calculated, and another, such as one within a ligand or the loss of H2 or HX, may need less.", "breaks": [{"parts": [{"species": "Rh(PF3)", "name": "(trifluorophosphine)rhodium", "spins": {"Rh(PF3)": "doublet", "Rh(PF3)⁺": "triplet", "Rh(PF3)⁻": "singlet"}, "in_ωB97M-V_eV": {"adiabatic ionisation energy": 7.76, "adiabatic electron affinity": 1.11}}, {"species": "Cl", "name": "chlorine atom", "spins": {"Cl": "doublet", "Cl⁺": "triplet", "Cl⁻": "singlet"}, "in_ωB97M-V_eV": {"adiabatic ionisation energy": 12.99, "adiabatic electron affinity": 3.59}}], "thresholds": [{"bond dissociation energy at 0 K": "RhCl(PF3) → Rh(PF3) + Cl", "eV": {"ωB97M-V": 3.1, "PBE0-D3(BJ)": 3.25, "r²SCAN-D4": 3.39, "B2GP-PLYP-D3(BJ)": 3.01, "CCSD(T)": 3.13}, "agreement": "They agree on its sign, and span 0.38 eV (12% of ωB97M-V's).", "of_which_eV": {"zero-point": -0.04, "spin–orbit": -0.04}}, {"dissociative ionisation": "e⁻ + RhCl(PF3) → Rh(PF3)⁺ + Cl + 2 e⁻", "eV": {"ωB97M-V": 10.86, "PBE0-D3(BJ)": 10.97, "r²SCAN-D4": 11.16, "B2GP-PLYP-D3(BJ)": 10.95, "CCSD(T)": 10.98}, "agreement": "They agree on its sign, and span 0.30 eV (3% of ωB97M-V's).", "of_which_eV": {"zero-point": -0.02, "spin–orbit": -0.03}, "dissociation_energy_of_RhCl(PF3)⁺_into_these_in_ωB97M-V_eV": 2.17}, {"dissociative ionisation": "e⁻ + RhCl(PF3) → Rh(PF3) + Cl⁺ + 2 e⁻", "eV": {"ωB97M-V": 16.09, "PBE0-D3(BJ)": 16.22, "r²SCAN-D4": 16.42, "B2GP-PLYP-D3(BJ)": 15.9, "CCSD(T)": 16.03}, "agreement": "They agree on its sign, and span 0.52 eV (3% of ωB97M-V's).", "of_which_eV": {"zero-point": -0.04, "spin–orbit": -0.02}, "dissociation_energy_of_RhCl(PF3)⁺_into_these_in_ωB97M-V_eV": 7.4}, {"dissociative attachment": "e⁻ + RhCl(PF3) → Rh(PF3)⁻ + Cl", "eV": {"ωB97M-V": 1.98, "PBE0-D3(BJ)": 1.97, "r²SCAN-D4": 1.91, "B2GP-PLYP-D3(BJ)": 1.31, "CCSD(T)": 1.58}, "agreement": "They agree on its sign, and span 0.67 eV (34% of ωB97M-V's).", "of_which_eV": {"zero-point": -0.06, "spin–orbit": 0.04}, "dissociation_energy_of_RhCl(PF3)⁻_into_these_in_ωB97M-V_eV": 5.03}, {"dissociative attachment": "e⁻ + RhCl(PF3) → Rh(PF3) + Cl⁻", "eV": {"ωB97M-V": -0.49, "PBE0-D3(BJ)": -0.27, "r²SCAN-D4": -0.18, "B2GP-PLYP-D3(BJ)": -0.5, "CCSD(T)": -0.39}, "agreement": "They agree on its sign, and span 0.32 eV (65% of ωB97M-V's).", "of_which_eV": {"zero-point": -0.04, "spin–orbit": 0.0}, "dissociation_energy_of_RhCl(PF3)⁻_into_these_in_ωB97M-V_eV": 2.56}, {"ion pair": "e⁻ + RhCl(PF3) → Rh(PF3)⁺ + Cl⁻ + e⁻", "eV": {"ωB97M-V": 7.27, "PBE0-D3(BJ)": 7.45, "r²SCAN-D4": 7.59, "B2GP-PLYP-D3(BJ)": 7.44, "CCSD(T)": 7.46}, "agreement": "They agree on its sign, and span 0.32 eV (4% of ωB97M-V's).", "of_which_eV": {"zero-point": -0.02, "spin–orbit": 0.01}}]}, {"parts": [{"species": "RhCl", "name": "rhodium monochloride", "spins": {"RhCl": "triplet", "RhCl⁺": "quartet", "RhCl⁻": "doublet"}, "in_ωB97M-V_eV": {"adiabatic ionisation energy": 9.02, "adiabatic electron affinity": 1.52}}, {"species": "PF3", "name": "phosphorus trifluoride", "spins": {"PF3": "singlet", "PF3⁺": "doublet", "PF3⁻": "doublet"}, "in_ωB97M-V_eV": {"adiabatic ionisation energy": 11.4, "adiabatic electron affinity": -0.36}}], "thresholds": [{"bond dissociation energy at 0 K": "RhCl(PF3) → RhCl + PF3", "eV": {"ωB97M-V": 1.64, "PBE0-D3(BJ)": 1.9, "r²SCAN-D4": 2.15, "B2GP-PLYP-D3(BJ)": 1.92, "CCSD(T)": 1.9}, "agreement": "They agree on its sign, and span 0.51 eV (31% of ωB97M-V's).", "of_which_eV": {"zero-point": -0.06, "spin–orbit": 0.0}}, {"dissociative ionisation": "e⁻ + RhCl(PF3) → RhCl⁺ + PF3 + 2 e⁻", "eV": {"ωB97M-V": 10.66, "PBE0-D3(BJ)": 10.81, "r²SCAN-D4": 10.93, "B2GP-PLYP-D3(BJ)": 10.97, "CCSD(T)": 10.85}, "agreement": "They agree on its sign, and span 0.31 eV (3% of ωB97M-V's).", "of_which_eV": {"zero-point": -0.05, "spin–orbit": -0.04}, "dissociation_energy_of_RhCl(PF3)⁺_into_these_in_ωB97M-V_eV": 1.97}, {"dissociative ionisation": "e⁻ + RhCl(PF3) → RhCl + PF3⁺ + 2 e⁻", "eV": {"ωB97M-V": 13.04, "PBE0-D3(BJ)": 13.09, "r²SCAN-D4": 13.17, "B2GP-PLYP-D3(BJ)": 13.17, "CCSD(T)": 13.24}, "agreement": "They agree on its sign, and span 0.20 eV (2% of ωB97M-V's).", "of_which_eV": {"zero-point": -0.03, "spin–orbit": 0.0}, "dissociation_energy_of_RhCl(PF3)⁺_into_these_in_ωB97M-V_eV": 4.35}, {"dissociative attachment": "e⁻ + RhCl(PF3) → RhCl⁻ + PF3", "eV": {"ωB97M-V": 0.12, "PBE0-D3(BJ)": 0.4, "r²SCAN-D4": 0.51, "B2GP-PLYP-D3(BJ)": 0.51, "CCSD(T)": 0.32}, "agreement": "They agree on its sign, and span 0.39 eV (325% of ωB97M-V's).", "of_which_eV": {"zero-point": -0.06, "spin–orbit": -0.08}, "dissociation_energy_of_RhCl(PF3)⁻_into_these_in_ωB97M-V_eV": 3.16}, {"dissociative attachment": "e⁻ + RhCl(PF3) → RhCl + PF3⁻", "eV": {"ωB97M-V": 2.0, "PBE0-D3(BJ)": 2.11, "r²SCAN-D4": 2.32, "B2GP-PLYP-D3(BJ)": 2.26, "CCSD(T)": 2.35}, "agreement": "They agree on its sign, and span 0.35 eV (18% of ωB97M-V's).", "of_which_eV": {"zero-point": -0.14, "spin–orbit": 0.0}, "dissociation_energy_of_RhCl(PF3)⁻_into_these_in_ωB97M-V_eV": 5.04}, {"ion pair": "e⁻ + RhCl(PF3) → RhCl⁺ + PF3⁻ + e⁻", "eV": {"ωB97M-V": 11.02, "PBE0-D3(BJ)": 11.02, "r²SCAN-D4": 11.1, "B2GP-PLYP-D3(BJ)": 11.31, "CCSD(T)": 11.3}, "agreement": "They agree on its sign, and span 0.29 eV (3% of ωB97M-V's).", "of_which_eV": {"zero-point": -0.13, "spin–orbit": -0.04}}]}], "notes": ["In ωB97M-V the lowest dissociative ionisation here is e⁻ + RhCl(PF3) → RhCl⁺ + PF3 + 2 e⁻, at 10.66 eV. Another is lower in B2GP-PLYP-D3(BJ).", "In ωB97M-V the lowest dissociative attachment here is e⁻ + RhCl(PF3) → Rh(PF3) + Cl⁻, at -0.49 eV. It's the lowest in the other methods too."]}, "structures": [{"species": "RhCl(PF3)", "spin": "triplet", "⟨S²⟩_in_ωB97M-V": 2.0, "spins_relaxed": ["singlet", "triplet"], "electronic_energies_of_other_low_spins_over_this_one_eV": {"singlet": {"ωB97M-V": 0.14, "PBE0-D3(BJ)": 0.2, "r²SCAN-D4": 0.15, "B2GP-PLYP-D3(BJ)": 0.05}}, "in_ωB97X-D3(BJ)": {"parts": [{"part": "Rh", "count": 1, "Hirshfeld_charge_e": 0.35, "Hirshfeld_spin": 1.91}, {"part": "Cl", "count": 1, "distances_Å": {"Rh–Cl": 2.282}, "Hirshfeld_charge_e": -0.39, "Hirshfeld_spin": 0.05}, {"part": "PF3", "count": 1, "distances_Å": {"Rh–P": 2.204}, "Hirshfeld_charge_e": 0.05, "Hirshfeld_spin": 0.04}], "angles_degrees": {"Cl–Rh–P": [179]}, "zero_point_energy_eV": 0.317, "harmonic_wavenumbers_cm⁻¹": "49 55 186 192 239 366 369 376 526 914 915 921", "atoms_Å": "Rh 0.000 0.000 0.000; Cl -0.735 -2.157 0.110; F 0.989 2.711 -1.510; P 0.746 2.071 -0.110; F 2.121 2.402 0.545; F -0.101 3.212 0.529"}}, {"species": "RhCl(PF3)⁺", "spin": "doublet", "⟨S²⟩_in_ωB97M-V": 0.75, "spins_relaxed": ["doublet", "quartet"], "starts_relaxed": {"by the learned potential": 40, "by DFT": 11}, "in_ωB97X-D3(BJ)": {"parts": [{"part": "Rh", "count": 1, "Hirshfeld_charge_e": 0.66, "Hirshfeld_spin": 0.98}, {"part": "Cl", "count": 1, "distances_Å": {"Rh–Cl": 2.194}, "Hirshfeld_charge_e": -0.07, "Hirshfeld_spin": -0.01}, {"part": "PF3", "count": 1, "distances_Å": {"Rh–P": 2.16}, "Hirshfeld_charge_e": 0.42, "Hirshfeld_spin": 0.02}], "angles_degrees": {"Cl–Rh–P": [82]}, "zero_point_energy_eV": 0.345, "harmonic_wavenumbers_cm⁻¹": "59 96 186 194 264 371 371 433 538 965 1027 1055", "atoms_Å": "Rh 0.000 0.000 0.000; Cl -0.324 -1.070 1.887; F 1.051 2.834 0.588; P 0.622 1.575 1.341; F 1.824 1.266 2.215; F -0.437 2.089 2.299"}}, {"species": "RhCl(PF3)⁻", "spin": "doublet", "⟨S²⟩_in_ωB97M-V": 0.76, "spins_relaxed": ["doublet", "quartet"], "starts_relaxed": {"by the learned potential": 22, "by DFT": 6}, "in_ωB97X-D3(BJ)": {"parts": [{"part": "Rh", "count": 1, "Hirshfeld_charge_e": -0.1, "Hirshfeld_spin": 1.03}, {"part": "Cl", "count": 1, "distances_Å": {"Rh–Cl": 2.361}, "Hirshfeld_charge_e": -0.53, "Hirshfeld_spin": 0.01}, {"part": "PF3", "count": 1, "distances_Å": {"Rh–P": 2.061}, "Hirshfeld_charge_e": -0.37, "Hirshfeld_spin": -0.04}], "angles_degrees": {"Cl–Rh–P": [179]}, "zero_point_energy_eV": 0.298, "harmonic_wavenumbers_cm⁻¹": "55 60 212 217 264 344 366 368 546 766 767 851", "atoms_Å": "Rh 0.000 0.000 0.000; Cl -0.787 -2.222 0.141; F 1.094 2.638 -1.496; P 0.662 1.948 -0.112; F 1.963 2.466 0.674; F -0.241 3.193 0.347"}}], "notes_on_the_results": {"doubts": ["ωB97M-V is 0.41 eV from CCSD(T) for e⁻ + RhCl(PF3) → Rh(PF3)⁻ + Cl, so the main value is unsure.", "The singlet of RhCl(PF3) lies too close to its triplet to be sure of its spin.", "In ωB97M-V, RhCl⁻ is a mixture of spins (⟨S²⟩ is 1.00, against 0.75 for a pure doublet), and no energy is corrected for that."]}, "run_times": ["ωB97X-D3(BJ) relaxations of a neutral species, with its vibrations, and its single points in four functionals and with spin–orbit coupling, and its ions at that structure, its Hartree–Fock orbitals and its dipole in small fields, in PySCF (6 atoms): 926 s on 8 vCPUs (AMD EPYC).", "CCSD(T) in a quadruple-zeta basis, in PySCF, 6 runs (6 atoms): 1,455 to 3,212 s each on 32 vCPUs (AMD EPYC, Intel Xeon).", "search over the ions' shapes, conformers and spins, with the learned potential OrbMol-v2, 3 runs (4 to 6 atoms): 16 to 31 s each on 4 vCPUs (AMD EPYC, Intel Xeon).", "ωB97X-D3(BJ) relaxations of a cation, with its vibrations, and its single points in four functionals and with spin–orbit coupling, in PySCF (6 atoms): 1,402 s on 8 vCPUs (AMD EPYC).", "ωB97X-D3(BJ) relaxations of an anion, with its vibrations, and its single points in four functionals and with spin–orbit coupling, in PySCF (6 atoms): 839 s on 8 vCPUs (AMD EPYC).", "search over shapes, conformers and spins, with the learned potential OrbMol-v2 (5 atoms): 26 s on 4 vCPUs (AMD EPYC).", "ωB97X-D3(BJ) relaxations of a neutral species, with its vibrations, and its single points in four functionals and with spin–orbit coupling, and its ions at that structure, its Hartree–Fock orbitals and its dipole in small fields, in PySCF, 4 runs (1 to 5 atoms): 20 to 1,440 s each on 4 vCPUs (AMD EPYC).", "CCSD(T) in a quadruple-zeta basis, in PySCF, 6 runs (5 atoms): 273 to 1,473 s each on 16 vCPUs (AMD EPYC).", "ωB97X-D3(BJ) relaxations of a cation, with its vibrations, and its single points in four functionals and with spin–orbit coupling, in PySCF, 4 runs (1 to 5 atoms): 14 to 536 s each on 4 vCPUs (AMD EPYC).", "ωB97X-D3(BJ) relaxations of an anion, with its vibrations, and its single points in four functionals and with spin–orbit coupling, in PySCF, 4 runs (1 to 5 atoms): 13 to 955 s each on 4 vCPUs (AMD EPYC).", "CCSD(T) in a quadruple-zeta basis, in PySCF, 3 runs (1 atoms): 6 to 10 s each on 4 vCPUs (AMD EPYC).", "CCSD(T) in a quadruple-zeta basis, in PySCF, 6 runs (2 to 4 atoms): 95 to 397 s each on 8 vCPUs (AMD EPYC, Intel Xeon)."]}